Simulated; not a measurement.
{"formula": "SrCaTiO4", "space_group": "I4mm", "property": "electronic permittivity and Born charges", "method": {"name": "HSE06 perturbation theory, with the ions held, on the structure from r²SCAN", "program": "dft", "known_error": "In our tests of HSE06 on 19 crystals without moments, the electronic permittivity was typically 2% from the measured one, and at worst 35% too low."}, "notes": ["The indices and the reflectance, at normal incidence, hold well below the gap and above the vibrations, and the polarisability is by Clausius and Mossotti's relation. A single permittivity is a mean over directions, and the single index and the reflectance follow from the mean electronic permittivity. The principal indices are listed lowest first, and the birefringence is their spread.", "Tensors have x along a and y in the plane of a and b, and a Born tensor is that of the atom at its site's listed position, with a row for each direction of the field. An element's sites are numbered in the structure's order.", "The structure's stability wasn't tested in HSE06.", "The remaining notes are on the crystal's structure and ground state.", "The gap in r²SCAN is typically 20 to 30% too narrow, by our tests."], "structure": {"cell": {"a": 3.854, "c": 12.252}, "sites": [["Sr", "2a", 0, 0, 0], ["Ca", "2a", 0, 0, 0.2915], ["Ti", "2a", 0, 0, 0.649], ["O", "2a", 0, 0, 0.4819], ["O", "2a", 0, 0, 0.806], ["O", "4b", 0, 0.5, 0.1496]], "relaxed_in": "r²SCAN", "starting_structure": "a calculated one from the Alexandria database"}, "values": {"electronic_permittivity": 4.23, "refractive_index": 2.06, "principal_refractive_indices": [2.046, 2.064, 2.064], "birefringence": 0.018, "reflectance_below_the_gap": 0.12, "electronic_polarisability_Å3_per_formula_unit": 11.3, "electronic_permittivity_tensor": [[4.26, 0, 0], [0, 4.26, 0], [0, 0, 4.19]], "born_charges_e": [{"site": "Sr", "mean": 2.47, "tensor": [[2.35, 0, 0], [0, 2.35, 0], [0, 0, 2.71]]}, {"site": "Ca", "mean": 2.45, "tensor": [[2.33, 0, 0], [0, 2.33, 0], [0, 0, 2.68]]}, {"site": "Ti", "mean": 6.15, "tensor": [[6.6, 0, 0], [0, 6.6, 0], [0, 0, 5.24]]}, {"site": "O1", "mean": -2.59, "tensor": [[-2.06, 0, 0], [0, -2.06, 0], [0, 0, -3.64]]}, {"site": "O2", "mean": -2.59, "tensor": [[-1.95, 0, 0], [0, -1.95, 0], [0, 0, -3.88]]}, {"site": "O3", "mean": -2.94, "tensor": [[-5.32, 0, 0], [0, -1.95, 0], [0, 0, -1.55]]}]}, "ground_state": {"method": "r²SCAN", "program": "dft", "energy_above_hull_meV_per_atom": 53, "magnetic_order": "none"}, "run_times": {"this_property": ["HSE06 single point (7 atoms, 75 k-points): 25 s on 16 vCPUs (Intel Xeon).", "HSE06 DFPT permittivity and Born charges with their ground state (7 atoms, 75 k-points, further k-points of its own for the field's response): 28 s on 16 vCPUs (Intel Xeon).", "Together these used 14 vCPU-minutes."]}}